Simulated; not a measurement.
{"series": "Capture at the levels of Pt_Ga in zinc-blende GaP", "what_changes": "the charge", "about": "These values are gathered from the members' own records, and the series may have further members that aren't given here. A pair of members is compared in the methods that have both. The methods disagree on it if two put it in opposite orders, each by more than any stated margin, and it's otherwise too close to tell if one is within that margin. Signs are counted likewise. A percentage is null where the mean size is within the margin. Agreement between methods doesn't show that they're right.", "quantities": [{"quantity": "the level above the valence band, in eV", "methods_and_checks": ["DFT, in supercells of 120 to 224 sites, with the screened hybrid HSE06, r²SCAN with 1/ε∞ of exact exchange (DD-r²SCAN), the middle-range hybrid HISS and plain r²SCAN. Each has its own band edges and its own curves, along the line between the two charges' minima. A small v is a vacancy. HSE06's levels passed their lab check, missing 55 measured ones, mostly in Si, Ge and GaN, by 0.13 eV on average (10% of the gap), while HISS's and r²SCAN's failed it. HSE06's differences within a host missed by 0.14 eV, nearly their own mean size, its only three in oxides were about 0.4 eV too shallow, and no gate oxide or silicon nitride was checked."], "members": [{"member": "(+1/0)", "note": "Its own record has further notes.", "HSE06": 0.3, "DD-r²SCAN": 0.33, "HISS": 0.32, "r²SCAN": 0.2}, {"member": "(0/-1)", "note": "Its own record has further notes.", "DD-r²SCAN": 0.97, "HISS": 1.06, "r²SCAN": 0.74}, {"member": "(-1/-2)", "note": "Its own record has further notes.", "HSE06": 1.51, "DD-r²SCAN": 1.48, "HISS": 1.68, "r²SCAN": 1.23}, {"member": "(-2/-3)", "HSE06": 2.07, "DD-r²SCAN": 2.1, "HISS": 2.4, "r²SCAN": 1.76}]}, {"quantity": "the mean of the two charges' relaxation energies, in eV", "methods_and_checks": ["DFT, in supercells of 120 to 224 sites, with the screened hybrid HSE06, r²SCAN with 1/ε∞ of exact exchange (DD-r²SCAN), the middle-range hybrid HISS and plain r²SCAN. Each has its own band edges and its own curves, along the line between the two charges' minima. A small v is a vacancy. These missed their lab check: 20 in HSE06, mostly in GaN, were too large by 0.17 eV on average (53% of their mean), as an offset and not a factor, though changes within a host were good to 28%."], "members": [{"member": "(+1/0)", "note": "Its own record has further notes.", "DD-r²SCAN": 0.12, "HISS": 0.16, "r²SCAN": 0.1}, {"member": "(0/-1)", "note": "Its own record has further notes.", "HSE06": 0.2, "DD-r²SCAN": 0.2, "HISS": 0.22, "r²SCAN": 0.17}, {"member": "(-1/-2)", "note": "Its own record has further notes.", "HSE06": 0.26, "DD-r²SCAN": 0.25, "HISS": 0.29, "r²SCAN": 0.22}, {"member": "(-2/-3)", "HSE06": 0.18, "DD-r²SCAN": 0.18, "HISS": 0.19, "r²SCAN": 0.16}]}, {"quantity": "the classical barrier to capturing an electron, in eV, where the level is in the gap and the curves give one under 2.5", "methods_and_checks": ["DFT, in supercells of 120 to 224 sites, with the screened hybrid HSE06, r²SCAN with 1/ε∞ of exact exchange (DD-r²SCAN), the middle-range hybrid HISS and plain r²SCAN. Each has its own band edges and its own curves, along the line between the two charges' minima. A small v is a vacancy. These missed their lab check: half of 16 in HSE06 were 0.12 to 2.3 eV where the measured activation energy is under 0.09, so a high one doesn't show that the real capture is slow."], "members": [{"member": "(+1/0)", "note": "Its own record has further notes. HSE06's is over 2.5."}, {"member": "(0/-1)", "note": "Its own record has further notes. HSE06's is not found, as too few points count."}, {"member": "(-1/-2)", "note": "Its own record has further notes."}, {"member": "(-2/-3)", "HSE06": 0.0, "DD-r²SCAN": 0.01, "HISS": 0.0, "r²SCAN": 0.01}]}, {"quantity": "the classical barrier to capturing a hole, in eV, where the level is in the gap and the curves give one under 2.5", "methods_and_checks": ["DFT, in supercells of 120 to 224 sites, with the screened hybrid HSE06, r²SCAN with 1/ε∞ of exact exchange (DD-r²SCAN), the middle-range hybrid HISS and plain r²SCAN. Each has its own band edges and its own curves, along the line between the two charges' minima. A small v is a vacancy. These missed their lab check: half of 16 in HSE06 were 0.12 to 2.3 eV where the measured activation energy is under 0.09, so a high one doesn't show that the real capture is slow."], "members": [{"member": "(+1/0)", "note": "Its own record has further notes. HSE06's, DD-r²SCAN's, HISS's and r²SCAN's rest on an extended curve.", "HSE06": 0.07, "HISS": 0.06, "r²SCAN": 0.04}, {"member": "(0/-1)", "note": "Its own record has further notes. HSE06's, DD-r²SCAN's, HISS's and r²SCAN's rest on an extended curve."}, {"member": "(-1/-2)", "note": "Its own record has further notes. HSE06's is not found, as the level stops moving."}, {"member": "(-2/-3)", "note": "HSE06's is over 2.5."}]}]}